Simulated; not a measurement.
{"step": "Ru(C6H6)(chd)* → Ru(C6H6)* + chd*", "abbreviations": {"chd": "1,3-cyclohexadiene, C6H8", "C6H6": "benzene, C6H6"}, "face": "CsCl-type RuSi(110)", "about": "Part of a network of reactions for the thermal atomic layer deposition of RuSi on itself. The slab was cut from the crystal at rev-vdW-DF2's lattice (a = 2.931 Å), and is 6.3 Å thick, with its lowest 50% of atoms held and Ru and Si outermost. In rev-vdW-DF2 it had the lowest surface energy of 8 endings of 5 low-index faces that aren't polar, each in its smallest cell, at chemical potentials midway between those of the film's equilibria with its two neighbouring solids. In rev-vdW-DF2's tests of this slab with Cl, CO and an adatom, a finer k-mesh than the energies' moved an energy of adsorption by up to 0.03 eV (1.5%), a wider cell (where the site was the same) by 0.02 eV (1.1%), and more held layers by 0.04 eV (2.2%), where the percentages are of those energies' mean size. The film is taken to be this form of the crystal, though it may grow in another, or be amorphous.", "method": "Plane-wave PAW DFT in our DFT code. rev-vdW-DF2 made the structures and vibrations, from starts that learned potentials proposed, and r²SCAN+rVV10, optB88-vdW and RPBE are single points on those structures. optB88-vdW is close kin to rev-vdW-DF2, so their agreement shows little, and RPBE has no dispersion, so it binds large fragments too weakly. A star marks what is adsorbed. Each fragment is alone in its cell on a clean face, where a film that grows is crowded and rough. Energies are electronic, with no zero-point energy unless they say so. The slab is Ru56Si56, with its lowest 56 atoms held, in a cell of 1.70 nm² by 27.5 Å, with a dipole correction. Its k-mesh is 2×2 shifted for structures and 3×3 for energies, which are extrapolated from a Gaussian smearing of 0.2 eV. Each energy had a search for lower electronic states. rev-vdW-DF2's also tested for a magnet, and the other methods have spin only where it found one. Wavenumbers are with the slab held still, so by the reduced mass the stretch of a bond to one of its atoms is too low, by up to about half where that atom is much the lighter. Reactants and products are each at their lowest found, and apart, from runs that aren't among those timed here. For a metal complex that any cycle doses, a whole silane, H2, O2, O3 and N2O, that is only among the forms in which it lands from the gas. Free molecules and solids were relaxed in rev-vdW-DF2 too, in cells and meshes of their own, and each method has one cutoff for them and the slab. Atoms count as bonded within 1.22 times the sum of their covalent radii plus 0.1 Å, and hollows of different stacking aren't told apart.", "search": "The learned potential PET-MAD began 64 scans, and refined the lowest, which it also tried at 24 other places. Another learned potential climbed from 32 copies of the lowest tops. DFT tried 2 of the lowest paths, and a lower one may exist. Moves between sites and conformers are taken to be faster than the step. One calculator jumped between all these structures, which is the likely cause of any warning on its trajectory's energy.", "known_errors": ["Against 15 barriers of small molecules on Ru, Rh, Ir and NiAl, derived from measurements (three are those of functionals that match molecular beams, one of them RPBE), the mean absolute error was 0.41 eV (46% of the mean size) in rev-vdW-DF2, 0.50 (55%) in r²SCAN+rVV10, 0.35 (39%) in optB88-vdW and 0.16 (18%) in RPBE. On average rev-vdW-DF2 put the 7 from the gas 0.56 eV (77%) too low, the 5 splittings on the surface 0.29 eV (31%) too low and the 3 recombinations 0.28 eV (22%) too high. In rev-vdW-DF2, 29 differences between them of over 0.2 eV (0.87 on average) were 58% off, and 86% had the right sign. So rev-vdW-DF2 missed our pass mark (0.2 eV and 25%, with differences under 50% off and 85% right in sign). RPBE met it. Trends between faces are barely tested. No measured case had a halogen, a precursor or a large ligand, or was on Mo or a silicide.", "In all 26 whole reactions that were checked against tabulated enthalpies (of metal halides, carbonyls and RuO₄), all four methods put the way from the gaseous precursor to the film too far uphill, by a mean 1.6 to 1.9 eV a molecule (47% to 57% of the mean size). Their spread doesn't show this error, and how it's shared among the steps is unknown.", "A random 162 steps were searched again on PET-MAD alone, about three times as hard and from another seed. In rev-vdW-DF2 its top was over 0.1 eV lower (about 14% of a typical barrier) in 24, and that much higher in 11. Only 10 of the lower ones were converged saddles that lead to the products, and those were at most 0.5 eV lower.", "As a test of the program alone, VASP made r²SCAN+rVV10 single points on the same structures for 1099 steps of smaller fragments without spin. Its barriers differed from our DFT code's by a mean 0.004 eV (0.6% of their mean size), and by at most 0.03."], "outcome": "On the lowest proposed path DFT couldn't converge this step's saddle, so the barrier is only an estimate, which may be too high or too low. The top is no stationary point: DFT relaxed it with its reacting coordinates held where PET-MAD's path was highest, and with springs on any other bond within the adsorbate that was about to part. ", "reaction_energy_eV": {"rev-vdW-DF2": -2.08, "r²SCAN+rVV10": -2.25, "optB88-vdW": -1.95, "RPBE": -1.32, "range": "0.93 eV, 49% of their mean size (0.30 eV without RPBE)", "signs": "agree"}, "in_rev-vdW-DF2": {"apart": {"Ru(C6H6)(chd)*": "C to 1 Ru; H to 1 Ru", "Ru(C6H6)*": "Ru to 2 Ru and 2 Si", "chd*": "C to 1 Ru (×4)"}, "at_the_top": {"bonds_to_the_slab_Å": {"C18–Ru(s)": [2.26]}, "own_bonds_Å": {"C2–C4": 1.46, "C4–C6": 1.35, "C6–C8": 1.5, "Ru1–H10": 1.98, "C8–H10": 1.16, "C8–C11": 1.54, "C2–C14": 1.35, "C11–C14": 1.5, "Ru1–C16": 2.11, "C16–C18": 1.48, "Ru1–C20": 2.21, "C18–C20": 1.48, "Ru1–C22": 2.16, "C20–C22": 1.43, "Ru1–C24": 2.15, "C22–C24": 1.43, "Ru1–C26": 2.21, "C16–C26": 1.45, "C24–C26": 1.44}, "bader_charge_e": 0.15, "bader_charges_e": {"Ru1": 0.41, "C2": -0.03, "C4": -0.02, "C6": -0.04, "C8": 0.02, "C11": 0.02, "C14": -0.05, "C16": -0.08, "C18": -0.1, "C20": -0.08, "C22": -0.09, "C24": -0.09, "C26": -0.13}, "work_function_eV": {"clean": 5.13, "with_it": 3.82}, "d_band_centre_of_the_bonded_atoms_when_clean_eV": -1.32, "largest_move_of_a_slab_atom_Å": 0.11, "structure_Å": "Ru1 0.00 0.00 4.44; C2 -1.41 3.75 3.82; H3 -1.24 4.40 2.97; C4 -2.76 3.28 4.09; H5 -3.58 3.72 3.52; C6 -3.00 2.30 4.99; H7 -4.02 1.91 5.13; C8 -1.88 1.64 5.73; H9 -2.20 1.30 6.73; H10 -1.73 0.64 5.17; C11 -0.64 2.53 5.84; H12 -0.80 3.22 6.69; H13 0.27 1.96 6.13; C14 -0.38 3.37 4.61; H15 0.63 3.73 4.43; C16 -0.66 0.69 2.56; H17 -1.25 1.61 2.50; C18 -1.30 -0.60 2.21; H19 -2.37 -0.60 2.46; C20 -0.57 -1.60 3.02; H21 -1.08 -2.53 3.30; C22 0.85 -1.54 3.20; H23 1.40 -2.41 3.57; C24 1.54 -0.32 2.97; H25 2.62 -0.25 3.11; C26 0.78 0.84 2.56; H27 1.24 1.83 2.61; Ru(s) -1.39 -0.72 -0.05"}}, "notes": ["Ru(C6H6)(chd)* is taken as it lands from the gas, with no full bond from its Ru to the slab. A form with one may be much lower, and may be the one in which it lands on another face.", "Whatever has over nine atoms other than H is in a wider cell than the rest. Each energy is taken against its own cell's clean slab.", "In RPBE the reactant lies above the free molecule at this structure, so that method's rates here mean little."], "run_times": ["a search for a fragment's poses with the learned potential PET-MAD (139 atoms): 404 s on 16 vCPUs (AMD EPYC).", "a search for a step's saddles with the learned potential PET-MAD (139 atoms): 6,468 s on 16 vCPUs (AMD EPYC).", "rev-vdW-DF2 search for a saddle and its ends in our DFT code, with the learned potential PET-MAD choosing the steps, 2 runs (139 atoms): 347 to 6,911 s each on 16 vCPUs (AMD EPYC).", "rev-vdW-DF2 relaxation of a slab in our DFT code (112 atoms): 51 s on 16 vCPUs (AMD EPYC).", "rev-vdW-DF2 single point on a slab in our DFT code, with a search for lower electronic states, 2 runs (112 atoms): 35 to 478 s each on 16 vCPUs (AMD EPYC).", "r²SCAN+rVV10 single point on a slab in our DFT code, with a search for lower electronic states, 2 runs (112 to 139 atoms): 280 to 429 s each on 16 vCPUs (AMD EPYC).", "optB88-vdW single point on a slab in our DFT code, with a search for lower electronic states, 2 runs (112 to 139 atoms): 97 to 140 s each on 16 vCPUs (AMD EPYC).", "RPBE single point on a slab in our DFT code, with a search for lower electronic states, 2 runs (112 to 139 atoms): 56 to 108 s each on 16 vCPUs (AMD EPYC).", "searches for saddles and their ends with a learned potential, and not DFT (139 atoms): 66 s on one shared H100.", "rev-vdW-DF2 single point on a slab in our DFT code, with a search for lower electronic states (139 atoms): 364 s on 32 vCPUs (AMD EPYC).", "rev-vdW-DF2 force constants of an adsorbate by finite differences in our DFT code, 5 runs (139 atoms): 1,795 to 2,511 s each on 16 vCPUs (AMD EPYC)."]}